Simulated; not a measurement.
{"formula": "Na2Rh2ZrO6", "space_group": "C2/m", "property": "band gap", "method": {"name": "HSE06, without phonons or spin–orbit coupling, but for the values that name the coupling", "program": "dft", "known_error": "In our tests on 13 compounds of Ru, Rh or Os without moments, to which it gave under 2.3 eV, HSE06's gap was always wider than the measured one, by 0.35 eV on average."}, "notes": ["If this gap lies between the filled and the empty d levels of Rh, excitations within that shell can absorb light far below it.", "HSE06's band edges were sought on its k-mesh, at points where the ground state's bands lie at or near their edges, and where its own levels pointed to a narrower gap. So a place that symmetry doesn't fix is usually taken from those bands, and is only rough.", "Coordinates of k are in the reciprocal axes of the conventional cell."], "values": {"band_gap_eV": 3.52, "gap_type": "indirect", "valence_top_at": "zone-boundary point k = (0, 1, 0.5)", "conduction_bottom_at": "near k = (0.51, 0, −0.52)", "least_direct_gap_eV": 3.63, "least_direct_gap_at": "near k = (0.51, 0, −0.52)", "band_gap_with_spin_orbit_eV": 3.52}, "structure": {"cell": {"a": 5.239, "b": 9.29, "c": 5.856, "beta": 109.57}, "sites": [["Na", "4g", 0, 0.1721, 0], ["Rh", "4h", 0, 0.3351, 0.5], ["Zr", "2c", 0, 0, 0.5], ["O", "4i", 0.2615, 0, 0.2946], ["O", "8j", 0.2389, 0.1726, 0.6998]], "relaxed_in": "r²SCAN", "starting_structure": "a calculated one from the Alexandria database"}, "ground_state": {"method": "r²SCAN", "program": "dft", "energy_above_hull_meV_per_atom": 74, "band_gap_eV": 1.95, "magnetic_order": "none"}, "notes_on_the_results": {"notes": ["Spin–orbit coupling doesn't change the gap in r²SCAN on this structure, and so is taken not to change HSE06's."]}, "run_times": {"this_property": ["HSE06 single point with band energies (11 atoms, 80 k-points, bands at 8 k-points): 8 s on 16 vCPUs (AMD EPYC).", "r²SCAN+SOC single point with band energies (11 atoms, 80 k-points, with a search for the band edges over many further k-points): 10 s on 16 vCPUs (Intel Xeon).", "Together these used 4.8 vCPU-minutes.", "Of these, the runs added for a study of the band edges with spin–orbit coupling (methods run: r²SCAN+SOC) used 2.7 vCPU-minutes.", "A calculation may also rest on runs that weren't added for it."]}}